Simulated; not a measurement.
{"formula": "Sc2O3", "space_group": "Ia-3", "property": "the elastic constants, and the bulk, shear and Young's moduli", "method": {"name": "small strains, starting from the crystal as relaxed in BLYP", "program": "our DFT code", "run_in": "BLYP", "as_run": ["Our DFT code strained the relaxed crystal, in BLYP."], "in_general": "The cell is strained slightly along each independent direction, its atoms are relaxed, and the elastic constants are read from the stresses, in the ground state's own method and magnetic order. The moduli are Hill's means for a dense polycrystal at 0 K. They say how a perfect crystal gives at first, and nothing of when it yields or breaks. Our DFT code, VASP or ABINIT gives the forces and stresses, and our own scripts fit the constants to them. Outside our DFT code they also relax the atoms, and they correct VASP's stress for its cutoff."}, "notes": ["Our DFT code strained the relaxed crystal, in BLYP."], "structure": {"cell": {"a": 9.974}, "sites": [["Sc", "8a", 0, 0, 0], ["Sc", "24d", 0.2855, 0, 0.25], ["O", "48e", 0.0957, 0.1415, 0.6311]], "relaxed_in": "BLYP", "starting_structure": "a measured one from the Crystallography Open Database"}, "values": {"bulk_modulus_in_GPa": 160, "shear_modulus_in_GPa": 79, "Young's_modulus_in_GPa": 204}, "notes_on_the_results": {"notes": ["Elastic constants in GPa (atoms relaxed under strains of about 1%): C₁₁ = 259, C₁₂ = 110, C₄₄ = 82.5.", "A polycrystal, by Hill's mean: bulk modulus 160 GPa, shear modulus 79.2 GPa, Young's modulus 204 GPa, Poisson's ratio 0.29."]}, "run_times": {"this_calculation": ["Our DFT code, BLYP relaxation in a fixed cell for the elastic constants, 3 runs (40 atoms, 32 k-points): from 9 s (3 steps) to 24 s (4 steps) on 16 vCPUs (AMD EPYC), summing to 55 s."]}}